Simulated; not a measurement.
{"formula": "Ge", "space_group": "Fd-3m", "property": "the optical frequencies, with the atoms that move in each", "method": {"name": "lattice dynamics at Γ, starting from the crystal as relaxed in rev-vdW-DF2", "program": "VASP 6.6.1", "run_in": "rev-vdW-DF2", "as_run": ["VASP calculated the vibrations at Γ from displacements in rev-vdW-DF2, for the relaxed crystal."], "in_general": "The harmonic frequencies at the zone centre of the primitive cell are calculated in the ground state's own method and magnetic order, for a metal or an insulator. They leave out the longitudinal shift, anharmonicity and the rest of the zone, so they can't show that a crystal is stable. Against 15 or more crystals' measurements, r²SCAN's and HSE06's highest frequency was typically 2 or 3% off, more if soft. Our DFT code gives the force constants, or VASP the forces on displaced atoms, from which our own scripts take them. The scripts impose the crystal's symmetry and the acoustic sum rule, and find the modes."}, "notes": ["VASP calculated the vibrations at Γ from displacements in rev-vdW-DF2, for the relaxed crystal."], "structure": {"origin_choice": 2, "cell": {"a": 5.726}, "sites": [["Ge", "8a", 0.125, 0.125, 0.125]], "relaxed_in": "rev-vdW-DF2", "starting_structure": "a measured one from the Crystallography Open Database"}, "values": {"lowest_optical_vibration_at_Γ_in_cm⁻¹": 277, "highest_vibration_at_Γ_without_the_longitudinal_shift_in_cm⁻¹": 277}, "notes_on_the_results": {"notes": ["Optical vibrations at Γ in cm⁻¹: 277 (×3).", "The root mean square of all the frequencies at Γ, with the three acoustic ones as zero, is 196 cm⁻¹."]}, "run_times": {"this_calculation": ["VASP, rev-vdW-DF2 forces in one displaced cell for Γ phonons (2 atoms, 16×16×16 k-mesh): 1.9 min on 16 vCPUs (Intel Xeon)."]}}